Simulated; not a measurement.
{"formula": "Pt2Au2Zn3", "space_group": "C2/m", "property": "relaxed structure and formation energy", "method": {"name": "r²SCAN", "program": "our DFT code", "known_error": "On alloys and other crystals with few anions or none in our tests, it missed measured formation enthalpies by 0.05 eV per atom and volumes by 1.5% on average. Its competing phases and elements may have used any of our builds. Put on one zero, their energies agreed within 0.13 meV per atom in nine of ten, but about one magnetic run in fifty ended in another state."}, "notes": ["A learned potential took the relaxation's first steps, and DFT finished it. No distortion of lower symmetry was looked for, except any that an order of spins or orbitals brings, so the crystal may be unstable against one.", "The values with spin–orbit coupling rest on a further run, with no atom moved. All the others leave it out. In our tests on six compounds, our DFT code and VASP differed by 0.01 eV per atom on average in the coupling's effect on the formation energy.", "The hull is built from a list of measured and predicted phases of these elements, in the same method. Most of those were relaxed by a learned potential and then loosely by DFT, which in a few left the potential's cell as it was.", "In our tests the cohesive energies of 22 transition metals missed by 0.4 eV per atom on average, and a compound carries its elements' errors in proportion.", "The states at the Fermi level are averaged over about 0.1 eV.", "A label such as Zn1 counts that element's sites, in the structure's order.", "The formation energy is relative to fcc Pt, fcc Au and hcp Zn.", "Our list of phases has no other structure of this formula, so none was compared."], "structure": {"cell": {"a": 8.108, "b": 4.098, "c": 7.564, "beta": 116.27}, "sites": [["Pt", "4i", 0.2153, 0, 0.3694], ["Au", "4i", 0.2526, 0, 0.8656], ["Zn", "2a", 0, 0, 0], ["Zn", "4i", 0.494, 0, 0.2962]], "relaxed_in": "r²SCAN", "before_relaxation": {"source": "a calculated one from the Alexandria database", "space_group": "C2/m", "cell": {"a": 8.202, "b": 4.162, "c": 7.617, "beta": 116.38}, "sites": [["Pt", "4i", 0.2138, 0, 0.3705], ["Au", "4i", 0.2527, 0, 0.8645], ["Zn", "2a", 0, 0, 0], ["Zn", "4i", 0.4921, 0, 0.2953]]}}, "values": {"formation_energy_eV_per_atom": -0.338, "energy_above_hull_meV_per_atom": 99, "cohesive_energy_eV_per_atom": 3.57, "band_gap_eV": 0.0, "states_at_fermi_level_per_eV_per_atom": 0.25, "unenhanced_sommerfeld_coefficient_mJ_per_K2_per_mol_of_atoms": 0.58, "density_g_per_cm3": 14.44, "volume_Å3_per_atom": 16.1, "magnetic_order": "none", "formation_energy_with_spin_orbit_eV_per_atom": -0.325, "band_gap_with_spin_orbit_eV": 0.0, "states_at_fermi_level_with_spin_orbit_per_eV_per_atom": 0.26, "dimensions_of_bonding": 3, "is_polar": false, "nearest_neighbours_Å": {"Pt–Zn": 2.55, "Au–Zn": 2.66}, "neighbours": {"Pt": "5 Zn at 2.55 to 2.62 Å, 2 Pt at 2.73 Å and 2 Au at 2.80 Å", "Au": "7 Zn at 2.66 to 2.97 Å, 2 Pt at 2.80 Å and 2 Au at 2.90 Å", "Zn1": "2 Pt at 2.56 Å, 6 Au (2 at 2.66 and 4 at 2.73 Å) and 4 Zn at 3.05 Å [cuboctahedron]", "Zn2": "4 Pt (1 at 2.55, 1 at 2.58 and 2 at 2.62 Å), 4 Au (2 at 2.74, 1 at 2.82 and 1 at 2.97 Å) and 3 Zn (1 at 3.04 and 2 at 3.05 Å)"}, "lowest_mixture_of_other_formulas": [{"formula": "PtZn", "space_group": "P4/mmm", "share_of_atoms": 0.571, "formation_energy_eV_per_atom": -0.632, "structure_is_from": "the Materials Project"}, {"formula": "Au5Zn3", "space_group": "Ibam", "share_of_atoms": 0.286, "formation_energy_eV_per_atom": -0.192, "structure_is_from": "the Materials Project"}, {"formula": "Au3Zn", "space_group": "Cmce", "share_of_atoms": 0.143, "formation_energy_eV_per_atom": -0.149, "structure_is_from": "the Materials Project"}], "energy_above_that_mixture_meV_per_atom": 99}, "notes_on_the_results": {"notes": ["No lower state came from starting with parallel spins."]}, "run_times": {"relaxation_and_ground_state": ["The learned potential PET-MAD, first guess at the structure, which DFT may not use (7 atoms): 11 s on 4 vCPUs (AMD EPYC).", "Our DFT code, r²SCAN single point, 5 runs (7 atoms): from 13 s (288 k-points, light settings) to 32 s (720 k-points) on 4 vCPUs (Intel Xeon), summing to 1.8 min.", "Our DFT code, r²SCAN relaxation, 2 runs (7 atoms, 6 steps): 16 s (720 k-points) and 18 s (375 k-points) on 16 vCPUs.", "Our DFT code, r²SCAN single point with band energies (7 atoms, 400 k-points, bands at 505 k-points): 14 s on 16 vCPUs (Intel Xeon).", "Our DFT code, r²SCAN single point with density of states (7 atoms, 196 k-points, 1,568-point k-mesh for the density of states): 18 s on 16 vCPUs (Intel Xeon).", "Our DFT code, r²SCAN+SOC single point with density of states (7 atoms, 196 k-points, 1,568-point k-mesh for the density of states): 26 s on 16 vCPUs (AMD EPYC).", "Together these used 32 vCPU-minutes."]}}